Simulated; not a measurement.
{"formula": "Ra2CuO2Cl", "space_group": "R-3m", "property": "relaxed structure and formation energy", "method": {"name": "r²SCAN+rVV10", "program": "dft", "known_error": "On compounds with a large volume per atom in our tests, it missed measured formation enthalpies by 0.06 eV per atom and volumes by 1.7% on average."}, "notes": ["A learned potential took the relaxation's first steps, and DFT finished it. No distortion of lower symmetry was looked for, except any that an order of spins or orbitals brings, so the crystal may be unstable against one.", "The values with spin–orbit coupling rest on a further run, with no atom moved. All the others leave it out.", "The hull is built from a list of measured and predicted phases of these elements, in the same method. Most of those were relaxed by a learned potential and then loosely by DFT, which in a few left the potential's cell as it was.", "In our tests the cohesive energies of 22 transition metals missed by 0.4 eV per atom on average, and a compound carries its elements' errors in proportion.", "The formation energy is relative to bcc Ra, fcc Cu, O₂ molecules and Cl₂ molecules.", "Our list of phases has no other structure of this formula, so none was compared.", "Nearly all the compounds of Ra from which the hull is built are copies of like elements' compounds, so a missing competing phase is likelier than usual.", "r²SCAN binds monovalent Cu in oxides too weakly against divalent Cu and the metal, by about 0.1 eV for each Cu atom in our test against measurement. So it makes Cu₂O unstable against CuO and Cu, though the real one is stable.", "Radium has no stable isotope, so this crystal is radioactive.", "r²SCAN+rVV10 puts Cu's and Ag's filled d levels too high, so such a compound's gap is typically 0.8 to 1.5 eV too narrow, and can close."], "values": {"formation_energy_eV_per_atom": -2.261, "energy_above_hull_meV_per_atom": 0, "cohesive_energy_eV_per_atom": 4.68, "band_gap_eV": 2.25, "gap_is_direct": false, "least_direct_gap_eV": 2.45, "density_g_per_cm3": 6.05, "volume_Å3_per_atom": 26.68, "magnetic_order": "none", "formation_energy_with_spin_orbit_eV_per_atom": -2.262, "band_gap_with_spin_orbit_eV": 2.24, "least_direct_gap_with_spin_orbit_eV": 2.44, "dimensions_of_bonding": 3, "is_polar": false, "nearest_neighbours_Å": {"Cu–O": 1.78, "Ra–O": 2.64, "Ra–Cl": 3.4}, "neighbours": {"Ra": "3 O at 2.64 Å and 3 Cl at 3.40 Å [RaO₃Cl₃ octahedron, angles 80 to 113°]", "Cu": "2 O at 1.78 Å (180° apart)", "O": "1 Cu at 1.78 Å and 3 Ra at 2.64 Å", "Cl": "6 Ra at 3.40 Å"}, "shortest_distances_of_other_pairs_Å": {"Ra–Cu": 3.57}, "lowest_mixture_of_other_formulas": [{"formula": "Ra2CuO3", "space_group": "Immm", "share_of_atoms": 0.5, "formation_energy_eV_per_atom": -2.091, "structure_is_by_analogy": true}, {"formula": "Ra4OCl6", "space_group": "P6_3mc", "share_of_atoms": 0.306, "formation_energy_eV_per_atom": -2.956, "structure_is_by_analogy": true}, {"formula": "RaO", "space_group": "P6_3/mmc", "share_of_atoms": 0.111, "formation_energy_eV_per_atom": -2.607, "structure_is_by_analogy": true}, {"formula": "Cu", "share_of_atoms": 0.083}], "energy_above_that_mixture_meV_per_atom": -22}, "structure": {"cell": {"a": 4.407, "c": 28.557}, "sites": [["Ra", "6c", 0, 0, 0.2458], ["Cu", "3a", 0, 0, 0], ["O", "6c", 0, 0, 0.0625], ["Cl", "3b", 0, 0, 0.5]], "relaxed_in": "r²SCAN+rVV10", "before_relaxation": {"source": "a calculated one, made by putting other elements into a structure from the Materials Project or the Crystallography Open Database, with its cell estimated from like compounds, by learned potentials and a fit to DFT's volumes", "space_group": "R-3m", "cell": {"a": 4.429, "c": 29.112}, "sites": [["Ra", "6c", 0, 0, 0.2475], ["Cu", "3a", 0, 0, 0], ["O", "6c", 0, 0, 0.0614], ["Cl", "3b", 0, 0, 0.5]]}}, "notes_on_the_results": {"notes": ["Through its 3 O and 3 Cl, Ra shares edges with 9 Ra, and corners with 3 Ra (Ra–Cl–Ra 180°). That count leaves out Cu.", "The relaxed crystal is itself among the listed phases, one built by analogy with a form of Ba₂CuO₂Cl.", "No moments survive from a start with parallel spins.", "The band gap is indirect, from the zone-boundary point k = (0.5, 0, 0.5) to Γ. The least direct gap lies at the zone-boundary point k = (0.5, 0, 0.5). Here k is in the reciprocal axes of the conventional cell."]}, "run_times": {"relaxation_and_ground_state": ["r²SCAN+rVV10 single point, 3 runs (6 atoms): from 23 s (49 k-points) to 37 s (50 k-points, spin-polarised) on 4 vCPUs (Intel Xeon), summing to 87 s.", "r²SCAN+rVV10 relaxation (6 atoms, 50 k-points, 7 steps): 68 s on 4 vCPUs (Intel Xeon).", "r²SCAN+rVV10 single point with band energies, 2 runs (6 atoms, 50 k-points): 16 s (bands at 27 k-points) and 17 s (bands at 49 k-points) on 4 vCPUs (Intel Xeon).", "r²SCAN+rVV10+SOC single point with band energies (6 atoms, 49 k-points, bands at 8 k-points): 55 s on 4 vCPUs (Intel Xeon).", "Together these used 16 vCPU-minutes."]}}